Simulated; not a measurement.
{"formula": "Ag2ZnAl", "space_group": "P2/m", "property": "plasma frequency and Fermi velocity", "method": {"name": "r²SCAN", "program": "The DFT code and BoltzTraP2 26.3.1", "known_error": "In our tests on 28 metals, its plasma frequencies missed the measured ones by 13% in the median and were mostly too high, most of all in the magnets Fe and FeSn, at 1.7 and 2.6 times the measured."}, "notes": ["BoltzTraP2 interpolated the bands from 2270 irreducible k-points. The sums over the Fermi surface are at 300 K, without spin–orbit coupling. The plasma frequency is Drude's, unscreened. All electrons are taken to have one mean free path λ, which isn't calculated. Correlations that make electrons heavier are left out."], "structure": {"cell": {"a": 4.77, "b": 2.886, "c": 4.944, "beta": 110.01}, "sites": [["Ag", "1a", 0, 0, 0], ["Ag", "1f", 0, 0.5, 0.5], ["Zn", "1e", 0.5, 0.5, 0], ["Al", "1g", 0.5, 0, 0.5]], "relaxed_in": "r²SCAN", "starting_structure": "a calculated one from the Alexandria database"}, "values": {"plasma_frequency_eV": 7.89, "rms_fermi_velocity_1e5_m_per_s": 12.1, "resistivity_times_mean_free_path_1e-16_ohm_m2": 10.1, "lowest_plasma_frequency_eV": 7.69, "highest_plasma_frequency_eV": 8.13, "resistivity_times_mean_free_path_along_best_axis_1e-16_ohm_m2": 9.69, "resistivity_times_mean_free_path_along_worst_axis_1e-16_ohm_m2": 10.7}, "ground_state": {"method": "r²SCAN", "program": "dft", "energy_above_hull_meV_per_atom": 37, "magnetic_order": "none"}, "notes_on_the_results": {"notes": ["The plasma frequency is 8.13 eV at 9° from c, 7.83 along b and 7.69 at 9° from the normal to the bc plane, with a root mean square of 7.89. On their own k-mesh, these sums have 0.26 states per eV and atom at the Fermi level.", "The resistivity times λ is 9.69 × 10⁻¹⁶ Ω m² at 8° from c, 10.0 along b and 10.7 at 8° from the normal to the bc plane, with a harmonic mean of 10.1.", "The remaining notes are on the crystal's structure and ground state.", "Another structure of this formula, one from Alexandria in space group Pmm2, lies 11 meV per atom below the crystal."]}, "run_times": {"this_property": ["r²SCAN single point with band energies, 3 runs (4 atoms, 686 k-points): from 13 s (bands at 329 k-points) to 23 s (bands at 320 k-points) on 4 vCPUs (Intel Xeon), summing to 53 s.", "r²SCAN single point with band energies, 3 runs (4 atoms, 686 k-points): from 7 s (bands at 865 k-points) to 12 s (bands at 1,135 k-points) on 16 vCPUs (Intel Xeon), summing to 30 s.", "BoltzTraP2, band interpolation and Boltzmann transport, 3 runs (4 atoms): from 8 s (4 bands, 329 irreducible k-points) to 38 s (4 bands, 2,270 irreducible k-points) on 4 vCPUs (AMD EPYC), summing to 59 s.", "Together these used 15 vCPU-minutes."]}}